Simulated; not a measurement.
{"formula": "MgGa5O8", "space_group": "F-43m", "property": "phonon spectrum", "method": {"name": "harmonic phonons by finite displacements in r²SCAN", "program": "Our DFT code for the forces and phonopy 4.13 for the interpolation, with our own scripts for the force constants and sums", "known_error": "In our tests of r²SCAN, 11 of 136 crystals with a measured structure had an imaginary mode, and in 7 crystals whose lowest mode was at 20i to 73i cm⁻¹, VASP's lay within 9 cm⁻¹ of it."}, "notes": ["The force constants are from frozen waves at 3 distinct wavevectors, on a superlattice that is at least 11 Å across.", "The electrons are smeared by 0.15 eV, which weakens any anomaly that comes from the Fermi surface.", "The zone's boundary is listed only where a wave doubles the cell.", "In a metal an imaginary mode can depend on the functional: in our test on a compound without moments, one of about 70i cm⁻¹ in r²SCAN was a real 75 in PBEsol.", "The k-points can move a metal's low modes far: in our tests a denser mesh raised one by half in one metal, and made a large imaginary one real in another.", "The dispersion's lines are in the reciprocal axes of the conventional cell, and run from Γ up to the wave that doubles the primitive cell. A point with * is interpolated, which is least sure for the lowest branches, and can make a real mode imaginary.", "A negative frequency is an imaginary one."], "caution": "Some of these results are doubtful; see the notes after them.", "values": {"has_imaginary_modes": true, "most_imaginary_frequency_cm-1": -319, "most_imaginary_at": "X", "highest_frequency_cm-1": 675, "optical_frequencies_at_gamma_cm-1": [127, 127, 127, 174, 174, 174, 205, 205, 242, 242, 242, 300, 300, 300, 337, 337, 348, 348, 348, 369, 369, 369, 379, 386, 386, 386, 426, 426, 426, 497, 497, 497, 508, 508, 510, 571, 571, 571, 668], "frequencies_at_zone_boundary_cm-1": {"X": [-319, 109, 109, 130, 130, 167, 169, 176, 199, 199, 204, 219, 234, 234, 295, 302, 312, 316, 316, 316, 321, 329, 329, 361, 361, 376, 376, 410, 439, 439, 451, 453, 467, 484, 495, 504, 504, 558, 558, 565, 593, 675], "L": [-231, 86, 86, 125, 128, 128, 171, 171, 177, 204, 204, 218, 263, 263, 269, 300, 300, 302, 333, 335, 335, 347, 347, 357, 363, 375, 375, 409, 409, 428, 428, 453, 484, 484, 499, 499, 501, 559, 563, 563, 593, 673]}, "dispersion_cm-1": {"(ζ, 0, 0)": {"ζ = 0": [0, 0, 0, 127, 127, 127, 174, 174, 174, 205, 205, 242, 242, 242, 300, 300, 300, 337, 337, 348, 348, 348, 369, 369, 369, 379, 386, 386, 386, 426, 426, 426, 497, 497, 497, 508, 508, 510, 571, 571, 571, 668], "ζ = 1/2*": [-94, 72, 72, 130, 130, 142, 153, 184, 184, 194, 196, 209, 239, 239, 277, 305, 313, 313, 326, 336, 338, 338, 358, 364, 364, 371, 382, 382, 412, 429, 431, 431, 479, 496, 499, 499, 502, 560, 566, 566, 582, 672], "ζ = 1": [-319, 109, 109, 130, 130, 167, 169, 176, 199, 199, 204, 219, 234, 234, 295, 302, 312, 316, 316, 316, 321, 329, 329, 361, 361, 376, 376, 410, 439, 439, 451, 453, 467, 484, 495, 504, 504, 558, 558, 565, 593, 675]}, "(ζ, ζ, 0)": {"ζ = 0": [0, 0, 0, 127, 127, 127, 174, 174, 174, 205, 205, 242, 242, 242, 300, 300, 300, 337, 337, 348, 348, 348, 369, 369, 369, 379, 386, 386, 386, 426, 426, 426, 497, 497, 497, 508, 508, 510, 571, 571, 571, 668], "ζ = 1/2*": [-229, 80, 116, 133, 134, 135, 163, 172, 178, 199, 200, 210, 243, 267, 269, 304, 312, 316, 325, 326, 334, 342, 348, 355, 360, 376, 382, 394, 410, 422, 430, 464, 479, 482, 493, 503, 510, 556, 563, 570, 589, 673], "ζ = 1": [-319, 109, 109, 130, 130, 167, 169, 176, 199, 199, 204, 219, 234, 234, 295, 302, 312, 316, 316, 316, 321, 329, 329, 361, 361, 376, 376, 410, 439, 439, 451, 453, 467, 484, 495, 504, 504, 558, 558, 565, 593, 675]}, "(ζ, ζ, ζ)": {"ζ = 0": [0, 0, 0, 127, 127, 127, 174, 174, 174, 205, 205, 242, 242, 242, 300, 300, 300, 337, 337, 348, 348, 348, 369, 369, 369, 379, 386, 386, 386, 426, 426, 426, 497, 497, 497, 508, 508, 510, 571, 571, 571, 668], "ζ = 1/4*": [52, 54, 54, 126, 133, 133, 172, 172, 173, 201, 201, 226, 254, 255, 255, 303, 303, 314, 340, 340, 346, 346, 348, 367, 367, 368, 377, 396, 396, 423, 427, 427, 492, 492, 493, 503, 503, 554, 568, 568, 581, 671], "ζ = 1/2": [-231, 86, 86, 125, 128, 128, 171, 171, 177, 204, 204, 218, 263, 263, 269, 300, 300, 302, 333, 335, 335, 347, 347, 357, 363, 375, 375, 409, 409, 428, 428, 453, 484, 484, 499, 499, 501, 559, 563, 563, 593, 673]}}, "density_of_states": {"bin_width_cm-1": 40, "percent_of_modes": [0, 1, 3, 8, 8, 6, 6, 8, 14, 8, 8, 5, 9, 3, 7, 0, 2], "percent_imaginary": 2.2}, "mean_frequency_cm-1": null, "zero_point_energy_meV_per_atom": null, "vibrational_entropy_J_per_K_mol_atoms": null, "isochoric_heat_capacity_J_per_K_mol_atoms": null}, "structure": {"cell": {"a": 8.416}, "sites": [["Mg", "4a", 0, 0, 0], ["Ga", "4c", 0.25, 0.25, 0.25], ["Ga", "16e", 0.6265, 0.6265, 0.6265], ["O", "16e", 0.386, 0.386, 0.386], ["O", "16e", 0.8632, 0.8632, 0.8632]], "relaxed_in": "r²SCAN", "starting_structure": "a calculated one from the Alexandria database"}, "ground_state": {"method": "r²SCAN", "program": "our DFT code", "energy_above_hull_meV_per_atom": 117, "magnetic_order": "none"}, "notes_on_the_results": {"notes": ["The imaginary modes weren't calculated again with more k-points, although too few can make one where the bands are steep.", "There are imaginary modes at 2 of the 3 wavevectors that were calculated. The lowest calculated mode is 319i cm⁻¹ at X. It has 99% of its kinetic energy on O. O moves furthest. So the crystal, as calculated, would distort at 0 K.", "The sums over the modes don't count as values, since they need every mode to be real. With every imaginary mode, which is 2.2% of all, taken as a real one of the same size, the sums over the zone give a mean frequency of 342 cm⁻¹, a zero-point energy of 63.5 meV per atom, and at 298 K an entropy of 18.3 and a heat capacity of 19.6 J/(K·mol of atoms). The lowest gap in the spectrum runs from 593 to 668 cm⁻¹.", "It's calculated as a metal, without LO–TO splitting, so if the real crystal has a gap, the top of each band of modes may be too low.", "The remaining notes are on the crystal's structure and ground state.", "The ground state's Fermi level lies about 2.5 eV above a gap of about 2.8 eV, with 1 electron between them for every 14 atoms, and about 0.7 eV below a gap of about 0.4 eV, with 1 hole between them for every 14 atoms."]}, "run_times": {"this_property": ["Our DFT code, r²SCAN single point (14 atoms, 8×8×8 k-mesh): 23 s on 4 vCPUs (AMD EPYC).", "Our DFT code, r²SCAN single point, 24 runs: from 27 s (14 atoms, 8×8×8 k-mesh) to 64 s (28 atoms, 256 k-points) on 16 vCPUs (AMD EPYC), summing to 20 min.", "phonopy, phonon spectrum and thermal properties from given force constants (14 atoms): 2 s on 4 vCPUs (AMD EPYC).", "phonopy, phonon density of states from given force constants (14 atoms): 2 s on 4 vCPUs (AMD EPYC).", "phonopy, phonon dispersion from given force constants (14 atoms): 2 s on 4 vCPUs (AMD EPYC).", "Together these used 5.2 vCPU-hours."]}}